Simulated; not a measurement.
{"formula": "LiLaW2O8", "space_group": "P-1", "property": "band gap", "method": {"name": "HSE06, without phonons or spin–orbit coupling, but for the values that name the coupling", "program": "dft"}, "notes": ["HSE06's band edges were sought on its k-mesh, at points where the ground state's bands lie at or near their edges, and where its own levels pointed to a narrower gap. So a place that symmetry doesn't fix is usually taken from those bands, and is only rough.", "The change that spin–orbit coupling makes to the gap is from HSE06 made self-consistent with it.", "Coordinates of k are in the reciprocal axes of the conventional cell."], "values": {"band_gap_eV": 5.06, "gap_type": "indirect", "valence_top_at": "near k = (−0.44, 0.06, 0.34)", "conduction_bottom_at": "near k = (0.14, −0.2, 0.41)", "least_direct_gap_eV": 5.14, "least_direct_gap_at": "near k = (0.11, −0.17, 0.45)", "band_gap_with_spin_orbit_eV": 5.03, "least_direct_gap_with_spin_orbit_eV": 5.11}, "structure": {"cell": {"a": 7.134, "b": 7.401, "c": 7.599, "alpha": 114.19, "beta": 115.54, "gamma": 91.03}, "sites": [["Li", "2i", 0.2549, 0.1711, 0.0014], ["La", "2i", 0.1834, 0.7868, 0.4579], ["W", "2i", 0.2554, 0.7931, 0.0237], ["W", "2i", 0.3575, 0.4014, 0.7175], ["O", "2i", 0.0385, 0.802, 0.0847], ["O", "2i", 0.1404, 0.493, 0.8049], ["O", "2i", 0.1823, 0.1487, 0.5711], ["O", "2i", 0.1808, 0.8658, 0.8102], ["O", "2i", 0.2945, 0.4875, 0.5204], ["O", "2i", 0.3854, 0.6691, 0.2534], ["O", "2i", 0.4417, 0.0305, 0.2446], ["O", "2i", 0.485, 0.3277, 0.013]], "relaxed_in": "r²SCAN", "starting_structure": "a calculated one from the Materials Project"}, "ground_state": {"method": "r²SCAN", "program": "dft", "energy_above_hull_meV_per_atom": 0, "band_gap_eV": 3.99, "band_gap_with_spin_orbit_eV": 3.95, "magnetic_order": "none"}, "notes_on_the_results": {"on_the_method": {"known_error": "In our tests on 35 oxides of early transition metals to which it gave over 4 eV, HSE06's gap was always wider than the measured one, mostly an edge of absorption, by 1.0 eV on average."}}, "run_times": {"this_property": ["HSE06 single point with band energies, 2 runs (24 atoms): 22 s (3×3×3 k-mesh, bands at 12 k-points) and 30 s (18 k-points, bands at 3 k-points) on 16 vCPUs (AMD EPYC).", "HSE06+SOC single point with band energies (24 atoms, 18 k-points, bands at 3 k-points): 99 s on 32 vCPUs (AMD EPYC).", "Together these used 67 vCPU-minutes."]}}